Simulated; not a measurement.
{"formula": "Sr2PaScBi4", "space_group": "P2/m", "property": "refractive index and optical absorption", "method": {"name": "r²SCAN+rVV10 by independent particles, moved to HSE06's gap, without excitons, local fields, phonons or spin–orbit coupling", "program": "dft", "known_error": "In our test on PbTe, whose gap spin–orbit coupling nearly closes, this method falsely made it a solar cell of 28% efficiency."}, "notes": ["If p, d or f levels of Pa and Bi form a band edge, spin–orbit coupling mixes them, which can brighten a weak or forbidden transition, though not one that parity forbids, and can shrink the spread between polarisations. r²SCAN+rVV10 misplaces the f levels of Pa, so the transitions from or to them are unreliable.", "The onsets share the error of HSE06's gap. In our three tests on gaps that end in an empty f level, HSE06 without spin–orbit coupling lay 0 to 1.1 eV above the measured optical gap.", "The remaining notes are on the crystal's structure and ground state.", "Few compounds of Pa have been made, so a missing competing phase is likelier than usual.", "The ground state's two gaps alone don't show whether spin–orbit coupling has inverted the bands.", "Without spin–orbit coupling, the gap in r²SCAN+rVV10 of a compound of Pb, Bi or Po can be far wider than the real one, as it is in PbTe and Bi₂Te₃.", "With spin–orbit coupling a gap in r²SCAN+rVV10 is usually too narrow, unless the bands are inverted, so it needn't be nearer the real one than the gap without."], "caution": "Some of these results are doubtful; see the notes after them.", "values": {"refractive_index_at_long_wavelengths": 4.21, "electronic_permittivity": 17.7, "refractive_index_at_589_nm": 3.27, "refractive_index_at_589_nm_by_polarisation": {"along a": 2.89, "along b": 3.56, "perpendicular to the ab plane": 3.5}, "birefringence_at_long_wavelengths": 0.556, "birefringence_at_589_nm": 0.676, "abbe_number": null, "onset_of_direct_absorption_at_1_per_μm_eV": 0.61, "onset_above_band_gap_eV": 0.18, "onset_of_direct_absorption_at_10_per_μm_eV": 1.05, "direct_absorption_at_589_nm_per_μm": 50, "efficiency_of_an_ideal_solar_cell_0.5_μm_thick_by_direct_absorption_percent": 10.4}, "structure": {"cell": {"a": 7.745, "b": 4.55, "c": 8.072, "beta": 108.93}, "sites": [["Sr", "1a", 0, 0, 0], ["Sr", "1e", 0.5, 0.5, 0], ["Pa", "1f", 0, 0.5, 0.5], ["Sc", "1g", 0.5, 0, 0.5], ["Bi", "2m", 0.2443, 0, 0.7206], ["Bi", "2n", 0.2638, 0.5, 0.2835]], "relaxed_in": "r²SCAN+rVV10", "starting_structure": "a calculated one from the Alexandria database"}, "ground_state": {"method": "r²SCAN+rVV10", "program": "dft", "energy_above_hull_meV_per_atom": 19, "magnetic_order": "none"}, "notes_on_the_results": {"notes": ["Spin–orbit coupling takes much of HSE06's gap, so this spectrum, which lacks it, may be far from the real one.", "Every transition is moved down by 0.01 eV, which makes the least direct gap 0.43 eV, as in HSE06. That is also its band gap.", "The transition across r²SCAN+rVV10's least direct gap, at Γ, is weak: its Kane energy 2|p|²/m is 0.20 eV, as a mean over polarisations. That is summed over the 2 transitions within about 0.03 eV of the lowest. The first transition at that point whose mean Kane energy is 1 eV or more lies 0.78 eV higher.", "Some polarisation reaches 1 per μm at 0.51 eV, and at 0.84 eV all of them do, a spread of 0.33 eV. The first polarisation lies at 53° from c and the last at 8° from c, 61° apart.", "Up to 7 eV, the mean ε₂, smoothed by 0.1 eV, has peaks of 21 at 1.5 eV and 11 at 4.2 eV.", "Light of 589 nm lies above the direct gap, so the index there is the real part of a complex one, which we haven't tested and which can change fast with the wavelength. The mean index doesn't rise from 656 nm to 486, where it is 3.59 and 2.59, so it has no Abbe number.", "Sunlight (AM1.5G) offers 66.8 mA/cm² above the band gap of 0.43 eV, of which a film 500 nm thick on a mirror, with no reflection at its front, absorbs 61.6. With only the radiative loss of a perfect absorber with that gap, a film's efficiency would be 10.4%.", "Spin–orbit coupling, which is left out, leaves little or no band gap, and may move the onsets too. A solar cell's efficiency could be far from this one."]}, "run_times": {"this_property": ["HSE06 single point with band energies (8 atoms, 54 k-points, bands at 7 k-points): 2.9 min on 16 vCPUs (Intel Xeon).", "r²SCAN+rVV10 single point with independent-particle optics (8 atoms, 120 k-points, 60-point k-mesh for the optics, 126 bands, k·p interpolation between the k-points): 2.1 min on 4 vCPUs (Intel Xeon).", "r²SCAN+rVV10 single point with independent-particle optics (8 atoms, 120 k-points, 1 k-point for the optics, 39 empty bands): 96 s on 4 vCPUs (Intel Xeon).", "Together these used 61 vCPU-minutes."]}}